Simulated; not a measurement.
{"series": "exchange with a surface group, as the strain changes (reaction: SiH₄(g) + Cl* → H* + SiH₃Cl(g); crystal: Si; face: (001)-2×1; cover of the other sites: Cl; at a surface Si atom)", "what_changes": "the strain", "about": "These values are gathered from the members' own records, and the series may have further members that aren't given here. A pair of members is compared in the methods that have both. The methods disagree on it if two put it in opposite orders, each by more than any stated margin, and it's otherwise too close to tell if one is within that margin. Signs are counted likewise. A percentage is null where the mean size is within the margin. Agreement between methods doesn't show that they're right.", "quantities": [{"quantity": "the barrier from the lowest earlier minimum on the surface to the saddle, in eV", "methods_and_checks": ["Plane-wave PAW DFT on slabs in the DFT code, with no zero-point terms. A learned potential proposed the structures, r²SCAN+rVV10 converged them, and any other method is a single point on those. This sort of step hasn't been checked against measurements. Where 17 of our saddles' energies from the gas were set against experiments, mostly for small molecules on silicon and metals, r²SCAN+rVV10 was off by 0.38 eV on average (70% of their mean size), and too low in 16. On the same structures the error was 0.30 eV (55%) in rev-vdW-DF2, 0.28 eV (51%) in RPBE. RPBE has no dispersion term, so can put a state that dispersion binds, as it does a large adsorbed molecule, far too high. The methods' agreement is therefore also counted without it. A value “on a cluster” is a hybrid's on the slab, corrected to the named method on a cluster that is cut from it, and so isn't independent of that hybrid's."], "members": [{"member": "strained by −3.0% in its plane", "note": "Its own record lists a doubt.", "r²SCAN+rVV10": 1.65, "CCSD(T) on a cluster": 1.82, "HSE06-D3(BJ)": 1.61, "rev-vdW-DF2": 1.59, "RPBE": 2.14, "ωB97M-V": 1.75}, {"member": "strained by −1.5% in its plane", "note": "Its own record lists a doubt.", "r²SCAN+rVV10": 1.62, "CCSD(T) on a cluster": 1.78, "HSE06-D3(BJ)": 1.58, "rev-vdW-DF2": 1.55, "RPBE": 2.13, "ωB97M-V": 1.71}, {"member": "none", "note": "Its own record lists a doubt.", "r²SCAN+rVV10": 1.57, "CCSD(T) on a cluster": 1.72, "HSE06-D3(BJ)": 1.53, "rev-vdW-DF2": 1.49, "RPBE": 2.05, "ωB97M-V": 1.65}, {"member": "strained by +1.5% in its plane", "r²SCAN+rVV10": 1.52, "CCSD(T) on a cluster": 1.67, "HSE06-D3(BJ)": 1.49, "rev-vdW-DF2": 1.44, "RPBE": 1.99, "ωB97M-V": 1.59}, {"member": "strained by +3.0% in its plane", "r²SCAN+rVV10": 1.47, "CCSD(T) on a cluster": 1.61, "HSE06-D3(BJ)": 1.44, "rev-vdW-DF2": 1.39, "RPBE": 1.95, "ωB97M-V": 1.53}], "agreement": {"margin": 0.03, "all methods but CCSD(T) on a cluster and RPBE": {"on_each_member's_sign": {"agree": 5, "disagree": 0}, "on_each_pair's_order": {"agree": 9, "disagree": 0, "too_close_to_tell": 1}}, "all methods": {"on_each_member's_sign": {"agree": 5, "disagree": 0}, "on_each_pair's_order": {"agree": 9, "disagree": 0, "too_close_to_tell": 1}}, "HSE06-D3(BJ) against r²SCAN+rVV10": {"on_each_member's_sign": {"agree": 5, "disagree": 0}, "on_each_pair's_order": {"agree": 9, "disagree": 0, "too_close_to_tell": 1}, "mean_difference": -0.036, "mean_absolute_difference_as_percent_of_the_mean_size": 2.3, "mean_absolute_difference_in_changes_between_members_as_percent_of_their_mean_size": 6.5}, "rev-vdW-DF2 against r²SCAN+rVV10": {"on_each_member's_sign": {"agree": 5, "disagree": 0}, "on_each_pair's_order": {"agree": 9, "disagree": 0, "too_close_to_tell": 1}, "mean_difference": -0.074, "mean_absolute_difference_as_percent_of_the_mean_size": 4.7, "mean_absolute_difference_in_changes_between_members_as_percent_of_their_mean_size": 10.9}, "ωB97M-V against r²SCAN+rVV10": {"on_each_member's_sign": {"agree": 5, "disagree": 0}, "on_each_pair's_order": {"agree": 9, "disagree": 0, "too_close_to_tell": 1}, "mean_difference": 0.08, "mean_absolute_difference_as_percent_of_the_mean_size": 5.1, "mean_absolute_difference_in_changes_between_members_as_percent_of_their_mean_size": 21.7}, "CCSD(T) on a cluster against r²SCAN+rVV10": {"on_each_member's_sign": {"agree": 5, "disagree": 0}, "on_each_pair's_order": {"agree": 9, "disagree": 0, "too_close_to_tell": 1}, "mean_difference": 0.154, "mean_absolute_difference_as_percent_of_the_mean_size": 9.8, "mean_absolute_difference_in_changes_between_members_as_percent_of_their_mean_size": 15.2}, "RPBE against r²SCAN+rVV10": {"on_each_member's_sign": {"agree": 5, "disagree": 0}, "on_each_pair's_order": {"agree": 9, "disagree": 0, "too_close_to_tell": 1}, "mean_difference": 0.486, "mean_absolute_difference_as_percent_of_the_mean_size": 31.0, "mean_absolute_difference_in_changes_between_members_as_percent_of_their_mean_size": 19.6}}}, {"quantity": "the largest rise on the whole way from the reactants to the products, any desorption included, in eV", "methods_and_checks": ["Plane-wave PAW DFT on slabs in the DFT code, with no zero-point terms. A learned potential proposed the structures, r²SCAN+rVV10 converged them, and any other method is a single point on those. This sort of step hasn't been checked against measurements. Where 17 of our saddles' energies from the gas were set against experiments, mostly for small molecules on silicon and metals, r²SCAN+rVV10 was off by 0.38 eV on average (70% of their mean size), and too low in 16. On the same structures the error was 0.30 eV (55%) in rev-vdW-DF2, 0.28 eV (51%) in RPBE. RPBE has no dispersion term, so can put a state that dispersion binds, as it does a large adsorbed molecule, far too high. The methods' agreement is therefore also counted without it. A value “on a cluster” is a hybrid's on the slab, corrected to the named method on a cluster that is cut from it, and so isn't independent of that hybrid's."], "members": [{"member": "strained by −3.0% in its plane", "note": "Its own record lists a doubt.", "r²SCAN+rVV10": 1.65, "CCSD(T) on a cluster": 1.82, "HSE06-D3(BJ)": 1.61, "rev-vdW-DF2": 1.59, "RPBE": 2.25, "ωB97M-V": 1.75}, {"member": "strained by −1.5% in its plane", "note": "Its own record lists a doubt.", "r²SCAN+rVV10": 1.62, "CCSD(T) on a cluster": 1.78, "HSE06-D3(BJ)": 1.58, "rev-vdW-DF2": 1.55, "RPBE": 2.19, "ωB97M-V": 1.71}, {"member": "none", "note": "Its own record lists a doubt.", "r²SCAN+rVV10": 1.57, "CCSD(T) on a cluster": 1.72, "HSE06-D3(BJ)": 1.53, "rev-vdW-DF2": 1.49, "RPBE": 2.13, "ωB97M-V": 1.65}, {"member": "strained by +1.5% in its plane", "r²SCAN+rVV10": 1.52, "CCSD(T) on a cluster": 1.67, "HSE06-D3(BJ)": 1.49, "rev-vdW-DF2": 1.44, "RPBE": 2.07, "ωB97M-V": 1.59}, {"member": "strained by +3.0% in its plane", "r²SCAN+rVV10": 1.47, "CCSD(T) on a cluster": 1.61, "HSE06-D3(BJ)": 1.44, "rev-vdW-DF2": 1.39, "RPBE": 2.03, "ωB97M-V": 1.53}], "agreement": {"margin": 0.03, "all methods but CCSD(T) on a cluster and RPBE": {"on_each_member's_sign": {"agree": 5, "disagree": 0}, "on_each_pair's_order": {"agree": 9, "disagree": 0, "too_close_to_tell": 1}}, "all methods": {"on_each_member's_sign": {"agree": 5, "disagree": 0}, "on_each_pair's_order": {"agree": 9, "disagree": 0, "too_close_to_tell": 1}}, "HSE06-D3(BJ) against r²SCAN+rVV10": {"on_each_member's_sign": {"agree": 5, "disagree": 0}, "on_each_pair's_order": {"agree": 9, "disagree": 0, "too_close_to_tell": 1}, "mean_difference": -0.036, "mean_absolute_difference_as_percent_of_the_mean_size": 2.3, "mean_absolute_difference_in_changes_between_members_as_percent_of_their_mean_size": 6.5}, "rev-vdW-DF2 against r²SCAN+rVV10": {"on_each_member's_sign": {"agree": 5, "disagree": 0}, "on_each_pair's_order": {"agree": 9, "disagree": 0, "too_close_to_tell": 1}, "mean_difference": -0.074, "mean_absolute_difference_as_percent_of_the_mean_size": 4.7, "mean_absolute_difference_in_changes_between_members_as_percent_of_their_mean_size": 10.9}, "ωB97M-V against r²SCAN+rVV10": {"on_each_member's_sign": {"agree": 5, "disagree": 0}, "on_each_pair's_order": {"agree": 9, "disagree": 0, "too_close_to_tell": 1}, "mean_difference": 0.08, "mean_absolute_difference_as_percent_of_the_mean_size": 5.1, "mean_absolute_difference_in_changes_between_members_as_percent_of_their_mean_size": 21.7}, "CCSD(T) on a cluster against r²SCAN+rVV10": {"on_each_member's_sign": {"agree": 5, "disagree": 0}, "on_each_pair's_order": {"agree": 9, "disagree": 0, "too_close_to_tell": 1}, "mean_difference": 0.154, "mean_absolute_difference_as_percent_of_the_mean_size": 9.8, "mean_absolute_difference_in_changes_between_members_as_percent_of_their_mean_size": 15.2}, "RPBE against r²SCAN+rVV10": {"on_each_member's_sign": {"agree": 5, "disagree": 0}, "on_each_pair's_order": {"agree": 9, "disagree": 0, "too_close_to_tell": 1}, "mean_difference": 0.568, "mean_absolute_difference_as_percent_of_the_mean_size": 36.3, "mean_absolute_difference_in_changes_between_members_as_percent_of_their_mean_size": 23.9}}}, {"quantity": "the saddle's energy from the gas, in eV", "methods_and_checks": ["Plane-wave PAW DFT on slabs in the DFT code, with no zero-point terms. A learned potential proposed the structures, r²SCAN+rVV10 converged them, and any other method is a single point on those. This sort of step hasn't been checked against measurements. Where 17 of our saddles' energies from the gas were set against experiments, mostly for small molecules on silicon and metals, r²SCAN+rVV10 was off by 0.38 eV on average (70% of their mean size), and too low in 16. On the same structures the error was 0.30 eV (55%) in rev-vdW-DF2, 0.28 eV (51%) in RPBE. RPBE has no dispersion term, so can put a state that dispersion binds, as it does a large adsorbed molecule, far too high. The methods' agreement is therefore also counted without it. A value “on a cluster” is a hybrid's on the slab, corrected to the named method on a cluster that is cut from it, and so isn't independent of that hybrid's."], "members": [{"member": "strained by −3.0% in its plane", "note": "Its own record lists a doubt.", "r²SCAN+rVV10": 1.54, "CCSD(T) on a cluster": 1.69, "HSE06-D3(BJ)": 1.46, "rev-vdW-DF2": 1.47, "RPBE": 2.25, "ωB97M-V": 1.62}, {"member": "strained by −1.5% in its plane", "note": "Its own record lists a doubt.", "r²SCAN+rVV10": 1.49, "CCSD(T) on a cluster": 1.63, "HSE06-D3(BJ)": 1.4, "rev-vdW-DF2": 1.42, "RPBE": 2.19, "ωB97M-V": 1.56}, {"member": "none", "note": "Its own record lists a doubt.", "r²SCAN+rVV10": 1.44, "CCSD(T) on a cluster": 1.57, "HSE06-D3(BJ)": 1.36, "rev-vdW-DF2": 1.36, "RPBE": 2.13, "ωB97M-V": 1.5}, {"member": "strained by +1.5% in its plane", "r²SCAN+rVV10": 1.39, "CCSD(T) on a cluster": 1.52, "HSE06-D3(BJ)": 1.31, "rev-vdW-DF2": 1.31, "RPBE": 2.07, "ωB97M-V": 1.44}, {"member": "strained by +3.0% in its plane", "r²SCAN+rVV10": 1.35, "CCSD(T) on a cluster": 1.46, "HSE06-D3(BJ)": 1.27, "rev-vdW-DF2": 1.27, "RPBE": 2.03, "ωB97M-V": 1.38}], "agreement": {"margin": 0.03, "all methods but CCSD(T) on a cluster and RPBE": {"on_each_member's_sign": {"agree": 5, "disagree": 0}, "on_each_pair's_order": {"agree": 10, "disagree": 0}}, "all methods": {"on_each_member's_sign": {"agree": 5, "disagree": 0}, "on_each_pair's_order": {"agree": 10, "disagree": 0}}, "HSE06-D3(BJ) against r²SCAN+rVV10": {"on_each_member's_sign": {"agree": 5, "disagree": 0}, "on_each_pair's_order": {"agree": 10, "disagree": 0}, "mean_difference": -0.082, "mean_absolute_difference_as_percent_of_the_mean_size": 5.7, "mean_absolute_difference_in_changes_between_members_as_percent_of_their_mean_size": 4.2}, "rev-vdW-DF2 against r²SCAN+rVV10": {"on_each_member's_sign": {"agree": 5, "disagree": 0}, "on_each_pair's_order": {"agree": 10, "disagree": 0}, "mean_difference": -0.076, "mean_absolute_difference_as_percent_of_the_mean_size": 5.3, "mean_absolute_difference_in_changes_between_members_as_percent_of_their_mean_size": 6.2}, "ωB97M-V against r²SCAN+rVV10": {"on_each_member's_sign": {"agree": 5, "disagree": 0}, "on_each_pair's_order": {"agree": 10, "disagree": 0}, "mean_difference": 0.058, "mean_absolute_difference_as_percent_of_the_mean_size": 4.0, "mean_absolute_difference_in_changes_between_members_as_percent_of_their_mean_size": 25.0}, "CCSD(T) on a cluster against r²SCAN+rVV10": {"on_each_member's_sign": {"agree": 5, "disagree": 0}, "on_each_pair's_order": {"agree": 10, "disagree": 0}, "mean_difference": 0.132, "mean_absolute_difference_as_percent_of_the_mean_size": 9.2, "mean_absolute_difference_in_changes_between_members_as_percent_of_their_mean_size": 18.7}, "RPBE against r²SCAN+rVV10": {"on_each_member's_sign": {"agree": 5, "disagree": 0}, "on_each_pair's_order": {"agree": 10, "disagree": 0}, "mean_difference": 0.692, "mean_absolute_difference_as_percent_of_the_mean_size": 48.0, "mean_absolute_difference_in_changes_between_members_as_percent_of_their_mean_size": 16.7}}}, {"quantity": "the adsorption energy, in eV", "methods_and_checks": ["Plane-wave PAW DFT on slabs in the DFT code, with no zero-point terms. A learned potential proposed the structures, r²SCAN+rVV10 converged them, and any other method is a single point on those. This sort of step hasn't been checked against measurements. Where 17 of our saddles' energies from the gas were set against experiments, mostly for small molecules on silicon and metals, r²SCAN+rVV10 was off by 0.38 eV on average (70% of their mean size), and too low in 16. On the same structures the error was 0.30 eV (55%) in rev-vdW-DF2, 0.28 eV (51%) in RPBE. RPBE has no dispersion term, so can put a state that dispersion binds, as it does a large adsorbed molecule, far too high. The methods' agreement is therefore also counted without it. A value “on a cluster” is a hybrid's on the slab, corrected to the named method on a cluster that is cut from it, and so isn't independent of that hybrid's."], "members": [{"member": "strained by −3.0% in its plane", "note": "Its own record lists a doubt.", "r²SCAN+rVV10": -0.11, "CCSD(T) on a cluster": -0.13, "HSE06-D3(BJ)": -0.15, "rev-vdW-DF2": -0.11, "RPBE": 0.11, "ωB97M-V": -0.13}, {"member": "strained by −1.5% in its plane", "note": "Its own record lists a doubt.", "r²SCAN+rVV10": -0.13, "CCSD(T) on a cluster": -0.15, "HSE06-D3(BJ)": -0.18, "rev-vdW-DF2": -0.13, "RPBE": 0.06, "ωB97M-V": -0.15}, {"member": "none", "note": "Its own record lists a doubt.", "r²SCAN+rVV10": -0.13, "CCSD(T) on a cluster": -0.15, "HSE06-D3(BJ)": -0.18, "rev-vdW-DF2": -0.13, "RPBE": 0.08, "ωB97M-V": -0.16}, {"member": "strained by +1.5% in its plane", "r²SCAN+rVV10": -0.13, "CCSD(T) on a cluster": -0.15, "HSE06-D3(BJ)": -0.17, "rev-vdW-DF2": -0.13, "RPBE": 0.08, "ωB97M-V": -0.15}, {"member": "strained by +3.0% in its plane", "r²SCAN+rVV10": -0.12, "CCSD(T) on a cluster": -0.15, "HSE06-D3(BJ)": -0.17, "rev-vdW-DF2": -0.12, "RPBE": 0.08, "ωB97M-V": -0.15}], "agreement": {"margin": 0.03, "all methods but CCSD(T) on a cluster and RPBE": {"on_each_member's_sign": {"agree": 5, "disagree": 0}, "on_each_pair's_order": {"agree": 0, "disagree": 0, "too_close_to_tell": 10}}, "all methods": {"on_each_member's_sign": {"agree": 0, "disagree": 5}, "on_each_pair's_order": {"agree": 0, "disagree": 0, "too_close_to_tell": 10}}, "HSE06-D3(BJ) against r²SCAN+rVV10": {"on_each_member's_sign": {"agree": 5, "disagree": 0}, "on_each_pair's_order": {"agree": 0, "disagree": 0, "too_close_to_tell": 10}, "mean_difference": -0.046, "mean_absolute_difference_as_percent_of_the_mean_size": 37.1, "mean_absolute_difference_in_changes_between_members_as_percent_of_their_mean_size": null}, "rev-vdW-DF2 against r²SCAN+rVV10": {"on_each_member's_sign": {"agree": 5, "disagree": 0}, "on_each_pair's_order": {"agree": 0, "disagree": 0, "too_close_to_tell": 10}, "mean_difference": 0.0, "mean_absolute_difference_as_percent_of_the_mean_size": 0.0, "mean_absolute_difference_in_changes_between_members_as_percent_of_their_mean_size": null}, "ωB97M-V against r²SCAN+rVV10": {"on_each_member's_sign": {"agree": 5, "disagree": 0}, "on_each_pair's_order": {"agree": 0, "disagree": 0, "too_close_to_tell": 10}, "mean_difference": -0.024, "mean_absolute_difference_as_percent_of_the_mean_size": 19.4, "mean_absolute_difference_in_changes_between_members_as_percent_of_their_mean_size": null}, "CCSD(T) on a cluster against r²SCAN+rVV10": {"on_each_member's_sign": {"agree": 5, "disagree": 0}, "on_each_pair's_order": {"agree": 0, "disagree": 0, "too_close_to_tell": 10}, "mean_difference": -0.022, "mean_absolute_difference_as_percent_of_the_mean_size": 17.7, "mean_absolute_difference_in_changes_between_members_as_percent_of_their_mean_size": null}, "RPBE against r²SCAN+rVV10": {"on_each_member's_sign": {"agree": 0, "disagree": 5}, "on_each_pair's_order": {"agree": 0, "disagree": 0, "too_close_to_tell": 10}, "mean_difference": 0.206, "mean_absolute_difference_as_percent_of_the_mean_size": 166.1, "mean_absolute_difference_in_changes_between_members_as_percent_of_their_mean_size": null}}}, {"quantity": "the reaction energy, in eV", "methods_and_checks": ["Plane-wave PAW DFT on slabs in the DFT code, with no zero-point terms. A learned potential proposed the structures, r²SCAN+rVV10 converged them, and any other method is a single point on those. This sort of step hasn't been checked against measurements. Where 17 of our saddles' energies from the gas were set against experiments, mostly for small molecules on silicon and metals, r²SCAN+rVV10 was off by 0.38 eV on average (70% of their mean size), and too low in 16. On the same structures the error was 0.30 eV (55%) in rev-vdW-DF2, 0.28 eV (51%) in RPBE. RPBE has no dispersion term, so can put a state that dispersion binds, as it does a large adsorbed molecule, far too high. The methods' agreement is therefore also counted without it. A value “on a cluster” is a hybrid's on the slab, corrected to the named method on a cluster that is cut from it, and so isn't independent of that hybrid's."], "members": [{"member": "strained by −3.0% in its plane", "note": "Its own record lists a doubt.", "r²SCAN+rVV10": -0.05, "CCSD(T) on a cluster": -0.06, "HSE06-D3(BJ)": 0.0, "rev-vdW-DF2": -0.03, "RPBE": -0.27, "ωB97M-V": -0.05}, {"member": "strained by −1.5% in its plane", "note": "Its own record lists a doubt.", "r²SCAN+rVV10": -0.03, "CCSD(T) on a cluster": -0.04, "HSE06-D3(BJ)": 0.02, "rev-vdW-DF2": 0.0, "RPBE": -0.22, "ωB97M-V": -0.03}, {"member": "none", "note": "Its own record lists a doubt.", "r²SCAN+rVV10": -0.01, "CCSD(T) on a cluster": -0.03, "HSE06-D3(BJ)": 0.03, "rev-vdW-DF2": 0.01, "RPBE": -0.19, "ωB97M-V": -0.02}, {"member": "strained by +1.5% in its plane", "r²SCAN+rVV10": 0.0, "CCSD(T) on a cluster": -0.02, "HSE06-D3(BJ)": 0.04, "rev-vdW-DF2": 0.03, "RPBE": -0.16, "ωB97M-V": -0.01}, {"member": "strained by +3.0% in its plane", "r²SCAN+rVV10": 0.0, "CCSD(T) on a cluster": -0.02, "HSE06-D3(BJ)": 0.04, "rev-vdW-DF2": 0.04, "RPBE": -0.14, "ωB97M-V": 0.0}], "agreement": {"margin": 0.03, "all methods but CCSD(T) on a cluster and RPBE": {"on_each_member's_sign": {"agree": 0, "disagree": 0, "too_close_to_tell": 5}, "on_each_pair's_order": {"agree": 2, "disagree": 0, "too_close_to_tell": 8}}, "all methods": {"on_each_member's_sign": {"agree": 0, "disagree": 2, "too_close_to_tell": 3}, "on_each_pair's_order": {"agree": 2, "disagree": 0, "too_close_to_tell": 8}}, "HSE06-D3(BJ) against r²SCAN+rVV10": {"on_each_member's_sign": {"agree": 0, "disagree": 0, "too_close_to_tell": 5}, "on_each_pair's_order": {"agree": 2, "disagree": 0, "too_close_to_tell": 8}, "mean_difference": 0.044, "mean_absolute_difference_as_percent_of_the_mean_size": null, "mean_absolute_difference_in_changes_between_members_as_percent_of_their_mean_size": null}, "rev-vdW-DF2 against r²SCAN+rVV10": {"on_each_member's_sign": {"agree": 0, "disagree": 0, "too_close_to_tell": 5}, "on_each_pair's_order": {"agree": 3, "disagree": 0, "too_close_to_tell": 7}, "mean_difference": 0.028, "mean_absolute_difference_as_percent_of_the_mean_size": null, "mean_absolute_difference_in_changes_between_members_as_percent_of_their_mean_size": null}, "ωB97M-V against r²SCAN+rVV10": {"on_each_member's_sign": {"agree": 1, "disagree": 0, "too_close_to_tell": 4}, "on_each_pair's_order": {"agree": 2, "disagree": 0, "too_close_to_tell": 8}, "mean_difference": -0.004, "mean_absolute_difference_as_percent_of_the_mean_size": null, "mean_absolute_difference_in_changes_between_members_as_percent_of_their_mean_size": null}, "CCSD(T) on a cluster against r²SCAN+rVV10": {"on_each_member's_sign": {"agree": 1, "disagree": 0, "too_close_to_tell": 4}, "on_each_pair's_order": {"agree": 2, "disagree": 0, "too_close_to_tell": 8}, "mean_difference": -0.016, "mean_absolute_difference_as_percent_of_the_mean_size": null, "mean_absolute_difference_in_changes_between_members_as_percent_of_their_mean_size": null}, "RPBE against r²SCAN+rVV10": {"on_each_member's_sign": {"agree": 1, "disagree": 0, "too_close_to_tell": 4}, "on_each_pair's_order": {"agree": 3, "disagree": 0, "too_close_to_tell": 7}, "mean_difference": -0.178, "mean_absolute_difference_as_percent_of_the_mean_size": null, "mean_absolute_difference_in_changes_between_members_as_percent_of_their_mean_size": null}}}]}